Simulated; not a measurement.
{"property": "binding of a point defect to a dislocation", "host": "Si", "host_structure": "diamond-cubic", "dislocation": "90° Shockley partial", "burgers_vector": "1/6⟨112⟩, 2.22 Å long", "line": "⟨110⟩", "glide_plane": "{111}", "form": "glide set, with the single-period reconstruction, which in r²SCAN lies 0.06 eV/Å above the lowest form found", "defect": "Tl in place of Si", "series": ["Substitutes for Si, and its vacancy, at the 90° Shockley partial (single period) in Si, by defect", "Tl in place of Si at the dislocations of Si, by dislocation", "Substitutional Tl at the 90° Shockley partial (single period) in diamond-cubic elements, by host"], "definition": "The defect's energy in the perfect crystal less that at its best place found at the core, each over the same cell without it, so that a positive value means attraction. The defect is defined by the atoms added and removed, and may take any shape. The main value has the Fermi level at the middle of each method's own gap, and on each side the charge that HSE06 makes stable there, among those found. The cores' own bands keep their filling.", "cell": "A periodic cell of 576 atoms, 15.4 Å long along the line, has two straight dislocations of opposite sign, joined by a ribbon of intrinsic stacking fault. Each lies 19 Å from the nearest other, and the cell was strained to cancel its mean stress, except along the line. One dislocation takes the defect.", "method": "Plane-wave PAW DFT in our DFT code, at 0 K, with no vibrations or spin–orbit coupling. Every run has a cutoff of 330 eV (the middle of its fade, and below the program's default for many elements) and Gaussian smearing of 0.01 eV. r²SCAN relaxed the structures, at its own lattice. The values in HSE06 and a dielectric-dependent r²SCAN hybrid (8.5% exact exchange, which is 1/ε∞ in r²SCAN) are single points on those. Each supercell's energy follows our DFT code's search for lower electronic states, magnetic ones included. The reference is a perfect supercell of 576 atoms with the same length along the line. Forces are under 0.02 eV/Å, at the k-point (¼, ¼, ¼). Charged cells have Kumagai and Oba's correction, with r²SCAN's static permittivity (a mean of 11.7), and the two cells are aligned by the potential at the atoms farthest from the cores. A charge counts only where our own test finds its carriers bound to the defect, and not spread through the cell or along a core. A carrier that only a hybrid's own relaxation would trap is missed.", "search": "At the core the learned potential PET-MAD made 64 relaxations, from unlike sites and from random leaps. At each charge of the main search another learned potential relaxed 44 starts. DFT relaxed 18 structures: the lowest of those and some sites picked for their strain or bonding, and at other charges its own lowest and some with a bond opened. The perfect crystal was searched likewise, with 5 in DFT.", "known_errors": "This kind of calculation missed its small check against measurements. In Si, r²SCAN binds neutral O 44% and neutral B 90% more strongly than measured, and neutral Au 53% more weakly, though measurements average over sites. A weaker check of sites, mostly against images of nitride alloys, passed with 9 of 10: in eight cases in GaN, AlN and diamond (four from one experiment) r²SCAN puts the solute on the observed side of the core, as its size alone would, and in GaN it picks the dislocation that gathers more Al, but not the one that gathers more Mg. Binding energies in other hosts, and the charge levels, are unchecked. In 15 repeats, a cell with 1.8 times the atoms changed r²SCAN's binding by 0.025 eV (3%) on average, and by up to 0.08 eV (20%) for a charged dopant in GaAs. In 5, a longer line changed it by 0.016 eV (1%) on average. In 29 random cases, two searches from different seeds, one twice as wide and neither with exchanges of atoms, gave main values within 0.05 eV in 25. For a vacancy and an interstitial in SiC they differed by 0.6 and 0.7 eV (19 and 66%). In 6 cases the energy at some charge differed by over 0.1 eV, so the other charges and the levels are less sure. On 67 bindings in 14 semiconductors, r²SCAN in VASP differed by 0.024 eV (2%) on average, and at most by 0.18 eV (43%), for Cu in InP. That leaves out five in which VASP ended in another spin state, and those in which it gave no value. In 58 tests of r²SCAN, PBEsol and RPBE on small cells, these settings gave forces within 0.5% of those at 600 eV with the default cores.", "charge": {"at_the_core": -1, "in_the_perfect_crystal": -1}, "binding_energy_eV": {"r²SCAN": 0.75, "HSE06": 0.76, "dielectric-dependent r²SCAN hybrid": 0.76}, "agreement": "All find attraction. They span 0.01 eV, or 1% of their mean size.", "by_charge": {"+3": {"r²SCAN at the core": "leaves holes in a band", "r²SCAN in the perfect crystal": "leaves holes in a band"}, "+1": {"r²SCAN at the core": "4 Si at 2.56–2.74 Å, 0.0 μB", "r²SCAN in the perfect crystal": "4 Si at 2.52–2.60 Å, 0.0 μB", "binding_eV": {"r²SCAN": 0.84, "HSE06": 1.08}}, "0": {"r²SCAN at the core": "4 Si at 2.57–2.69 Å, 1.0 μB", "r²SCAN in the perfect crystal": "4 Si at 2.53–2.59 Å, 1.0 μB", "binding_eV": {"r²SCAN": 0.72, "HSE06": 0.8}}, "−1": {"r²SCAN at the core": "4 Si at 2.56–2.60 Å, 0.0 μB", "r²SCAN in the perfect crystal": "4 Si at 2.53 Å, 0.0 μB", "binding_eV": {"r²SCAN": 0.75, "HSE06": 0.76}}}, "charge_levels": {"about": "Transitions between the charges that count, in eV above the perfect crystal's valence edge, so with no shallow, hydrogen-like ones. HSE06 has only the charges that r²SCAN makes stable in or near its gap, at the core or in the crystal. The core's are given only within the window in which the clean core stays neutral, as judged by the clean array's bands and by opening a bond to trap two carriers.", "r²SCAN": {"crystal's_gap": 0.77, "in_the_perfect_crystal": {"0/−1": 0.11}, "window": [0.08, 0.59], "at_the_core": "none found", "binding_eV_with_the_Fermi_level_at_the_window's_ends": [0.74, 0.75]}, "HSE06": {"crystal's_gap": 1.15, "in_the_perfect_crystal": {"0/−1": 0.2}, "window": [0.1, 0.98], "at_the_core": {"+1/−1": 0.25}, "binding_eV_with_the_Fermi_level_at_the_window's_ends": [0.96, 0.76]}}, "by_place": {"about": "r²SCAN's binding at each unlike place that it relaxed, with the charge −1 there and in the perfect crystal.", "columns": ["x from the core's middle (Å)", "y", "the clean site's volume (% over the crystal's)", "nearest atoms", "binding (eV)"], "rows": [[0.6, 3.4, 6.3, "4 Si at 2.56–2.60 Å", 0.75], [-1.6, 2.7, 5.6, "4 Si at 2.56–2.58 Å", 0.54], [-2.0, 0.4, 1.1, "4 Si at 2.56–2.59 Å", 0.41], [1.3, -0.4, -1.2, "4 Si at 2.55–2.64 Å", 0.41], [-1.0, -0.5, 0.0, "4 Si at 2.53–2.65 Å", 0.38], [-8.3, 9.9, 0.0, "4 Si at 2.53–2.54 Å", 0.01, "between the dislocations"], [-0.5, -3.7, -6.1, "4 Si at 2.48–2.54 Å", -0.47]]}, "structures_in_r²SCAN": {"about": "Of the main states. Atoms are given in Å from the guest, with z along the line, and at the core y normal to {111}. The crystal's nearest neighbours are 2.36 Å apart. A Löwdin charge depends on its basis, and suits only a comparison of the two places.", "clean_core": {"period_ang": 3.85, "in_7.70_ang_of_line": {"rings_of_3_4_5_or_7_atoms": {"5": 2, "7": 6}, "atoms_without_their_four_usual_neighbours": {}}, "shortest_and_longest_bonds_ang": {"Si–Si": [2.31, 2.45]}, "least_and_greatest_bond_angle_deg": [97, 134]}, "at_the_core": {"ang_from_the_core's_middle": 3.5, "side": "away from the extra half-plane (stretched)", "clean_site's_Voronoi_volume_percent_over_the_crystal's": 6.3, "clean_site's_neighbours": {"Si": 4}, "electron's_potential_energy_at_the_clean_site_over_the_far_atoms'_eV": -0.33, "nearest_atoms": "4 Si at 2.56–2.60 Å", "ang_off_its_site": 0.06, "host_atoms_that_moved_over_0.3_bonds": 0, "Lowdin_charge_e": -0.2, "moment_added_to_the_cell_muB": 0.0, "charge_correction_eV": 0.06, "atoms": ["Tl 0.00 0.00 0.00", "Si 1.36 -0.74 -2.04", "Si 1.37 -0.75 2.06", "Si -2.47 -0.75 -0.23", "Si 0.03 2.60 -0.05", "Si 1.69 -3.04 -1.58", "Si 0.07 0.02 3.84", "Si -3.47 0.12 1.73", "Si 0.06 0.02 -3.90", "Si -1.10 3.33 1.87", "Si 0.66 -3.92 0.44", "Si -1.10 3.33 -1.99", "Si 3.53 0.17 -1.95", "Si 3.53 0.17 1.96", "Si 2.27 3.36 -0.05", "Si -3.47 0.13 -2.15", "Si -2.71 -3.07 -0.53", "Si 1.68 -3.07 2.34"]}, "in_the_perfect_crystal": {"nearest_atoms": "4 Si at 2.53 Å", "ang_off_its_site": 0.0, "host_atoms_that_moved_over_0.3_bonds": 0, "Lowdin_charge_e": -0.22, "moment_added_to_the_cell_muB": 0.0, "charge_correction_eV": 0.06, "atoms": ["Tl 0.00 0.00 0.00", "Si 1.20 -0.85 2.06", "Si 1.20 -0.85 -2.06", "Si -2.39 -0.84 0.00", "Si 0.00 2.53 0.00", "Si 0.02 -0.01 3.88", "Si 0.02 -0.01 -3.88", "Si -2.26 -3.17 0.00", "Si -3.38 -0.01 1.93", "Si -3.38 -0.01 -1.94", "Si -1.11 3.19 1.93", "Si 2.24 3.19 0.00", "Si -1.11 3.19 -1.93", "Si 1.14 -3.17 1.96", "Si 1.14 -3.17 -1.96", "Si 3.37 -0.01 1.96", "Si 3.37 -0.01 -1.96"]}}, "run_times": ["r²SCAN relaxation of the host alone in the dipole's cell, with a search for lower electronic states, in our DFT code (576 atoms): 340 s on 32 vCPUs (AMD EPYC).", "a search of a defect's sites and shapes, with the learned potential PET-MAD, 2 runs (576 atoms): 230 to 245 s each on 16 vCPUs (AMD EPYC).", "r²SCAN relaxation of the defect in the dipole's cell, with a search for lower electronic states, in our DFT code, 17 runs (576 atoms): 26 to 71 s each on one H100.", "relaxations with a learned potential, and not DFT, 8 runs (576 atoms): 3 to 9 s each on one shared H100.", "r²SCAN relaxation of the defect in the dipole's cell, with a search for lower electronic states, in our DFT code (576 atoms): 1,100 s on 32 vCPUs (Intel Xeon).", "HSE06 single point of the defect in the dipole's cell, with a search for lower electronic states, in our DFT code, 3 runs (576 atoms): 46 to 49 s each on one H100.", "HSE06 single point of the host alone in the dipole's cell, with a search for lower electronic states, in our DFT code (576 atoms): 47 s on one H200.", "r²SCAN relaxation of carriers that the clean core traps, in the dipole's cell, with a search for lower electronic states, in our DFT code, 2 runs (576 atoms): 328 to 1,663 s each on 32 vCPUs (AMD EPYC).", "dielectric-dependent r²SCAN hybrid single point of the defect in the dipole's cell, with a search for lower electronic states, in our DFT code (576 atoms): 63 s on one H100.", "dielectric-dependent r²SCAN hybrid single point of the host alone in the dipole's cell, with a search for lower electronic states, in our DFT code (576 atoms): 59 s on one H200.", "r²SCAN relaxation of the host alone in the perfect supercell, with a search for lower electronic states, in our DFT code (576 atoms): 321 s on 32 vCPUs (AMD EPYC).", "r²SCAN relaxation of the defect in the perfect supercell, with a search for lower electronic states, in our DFT code, 5 runs (576 atoms): 27 to 58 s each on one H100.", "HSE06 single point of the defect in the perfect supercell, with a search for lower electronic states, in our DFT code, 3 runs (576 atoms): 47 to 176 s each on one H100.", "HSE06 single point of the host alone in the perfect supercell, with a search for lower electronic states, in our DFT code (576 atoms): 47 s on one H100.", "dielectric-dependent r²SCAN hybrid single point of the defect in the perfect supercell, with a search for lower electronic states, in our DFT code (576 atoms): 61 s on one H100.", "dielectric-dependent r²SCAN hybrid single point of the host alone in the perfect supercell, with a search for lower electronic states, in our DFT code (576 atoms): 56 s on one H200."]}